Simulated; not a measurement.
{"formula": "Ba8PdAu3", "space_group": "R-3m", "property": "orbital make-up of the electronic states", "method": {"name": "r²SCAN+rVV10, with Löwdin's projections of the states", "program": "our DFT code", "known_error": "In our tests on 61 crystals, our DFT code and VASP agreed within 0.05 eV on a centre and 1 point on a share nine times in ten, but another choice of orbitals often changes a share by 10 to 60% of itself, and typically moves a centre by 0.1 eV, or by 0.3 for an early metal's d and 0.7 for a metal's p."}, "notes": ["Our DFT code projects the states on free atoms' orbitals, made orthogonal by Löwdin's method, and our own script averages over energy, so counts and shares are approximate.", "A shell's centre is the mean energy of the middle 80% of its filled states, over all its element's atoms, and its marks are the means around their 10% and 90% points. Its count includes its share of the bonds, so a formally empty shell has one too.", "Energies are from the Fermi level, and states are counted down to −12 eV, or −17 for Ba 5p. A shell may have gaps between its marks, so its centre is a mean and needn't be a level. Weight in a distant band can pull a mark far out, and the centre too.", "Densities of states are of both spins, and are converged to about 5%, except beside narrow peaks and in dips. Those at the Fermi level are averaged over about 0.1 eV, so beside a steep edge they take in its tail.", "The rest of the states lies in shells that aren't named, such as most elements' outer s, or in no orbital, as between the atoms. Most metals' empty p shells aren't projected on, so their neighbours' counts and shares take in part of that weight.", "The empty d shell of Ba is projected on for the shares, and not for the counts.", "The d shell of Ba is wide enough to take in part of the neighbours' states, so its weight at the Fermi level can be too high.", "These states are calculated without spin–orbit coupling, which would split Au 5d and Ba 5p."], "caution": "The crystal's structure or ground state is in some doubt; see the notes after the results.", "structure": {"cell": {"a": 9.384, "c": 22}, "sites": [["Ba", "6c", 0, 0, 0.2537], ["Ba", "18h", 0.162, 0.838, 0.0796], ["Pd", "3a", 0, 0, 0], ["Au", "9e", 0.5, 0, 0]], "relaxed_in": "r²SCAN+rVV10", "starting_structure": "a calculated one from the Alexandria database"}, "values": {"filled_shells": {"Ba 5p": {"electrons_per_atom": 6.0, "centre_eV": -14.47, "lower_mark_eV": -14.7, "upper_mark_eV": -14.3}, "Pd 4d": {"electrons_per_atom": 9.7, "centre_eV": -3.05, "lower_mark_eV": -3.1, "upper_mark_eV": -3.0}, "Au 5d": {"electrons_per_atom": 9.8, "centre_eV": -4.95, "lower_mark_eV": -5.1, "upper_mark_eV": -4.9}}, "states_at_the_fermi_level_per_eV_per_atom": 0.81, "mean_states_per_eV_per_atom_in_ranges_from_the_fermi_level": {"−1.5 to 0 eV": 0.59, "−0.3 to 0 eV": 0.76, "0 to 0.3 eV": 0.86, "0 to 1.5 eV": 1.51}, "shares_at_the_fermi_level_percent": {"Ba 5d": 70, "Au 5d": 1, "the rest": 30}, "states_at_the_fermi_level_per_eV_per_atom_of_its_element": {"Ba 5d": 0.84, "Pd 4d": 0.039, "Au 5d": 0.019}}, "ground_state": {"method": "r²SCAN+rVV10", "program": "our DFT code", "energy_above_hull_meV_per_atom": 16, "magnetic_order": "ferromagnetic", "kind_of_order_is_decided_in_this_method": false}, "notes_on_the_results": {"notes": ["Within 1.5 eV of the Fermi level the density of states, per eV and atom and averaged over about 0.1 eV, is highest (2.64) at +1.10 eV. It stays above half of that from +0.63 to +1.43 eV. Within 1.5 eV of the Fermi level it is lowest (0.18) at the lower end of that range.", "The remaining notes are on the crystal's structure and ground state.", "The magnetic order is undecided, since a rougher run with opposed spins, which are slight within the atomic spheres, ended near or below parallel spins and wasn't followed up. DFT often gives a metal weak moments that the real one lacks, so this one's may not be real."]}, "run_times": {"this_property": ["Our DFT code, r²SCAN+rVV10 single point with density of states, 4 runs (12 atoms, 9×9×9 k-mesh for the density of states, spin-polarised): from 2.2 min (5×5×5 k-mesh) to 4.5 min (7×7×7 k-mesh) on 16 vCPUs (AMD EPYC), summing to 13 min.", "Of these, the runs added for the analysis of the shells (methods run: r²SCAN+rVV10) used 1.8 vCPU-hours.", "Of these, the runs added for the analysis of the Fermi level (methods run: r²SCAN+rVV10) used 1.7 vCPU-hours.", "A calculation may also rest on runs that weren't added for it."]}}